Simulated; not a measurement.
{"formula": "TiIrAl3", "space_group": "Pm-3m", "property": "Bader charges", "method": {"name": "r²SCAN, with Bader's analysis of the density", "program": "our DFT code", "known_error": "In our tests on over 100 crystals, our DFT code's and VASP's mean charges of an element differed by 0.01 e in the median, and by about 0.3 e at most, in perchlorates, where our DFT code's match a calculation with all the electrons."}, "notes": ["Sites are numbered by element in the order of the structure's list, and are given only where an element's atoms differ by 0.05 e or more.", "A Bader charge is not an oxidation state: in a salt it's usually smaller, and in an alloy it also counts how the atoms share the space.", "Our own script averages the atoms' charges, and gives any maximum of the density on a bond between two like atoms of a non-metal or metalloid to those atoms.", "Electrons between the atoms, as in an electride, count as an atom's unless the density has a maximum there.", "The values leave out spin–orbit coupling.", "The remaining notes are on the crystal's structure and ground state.", "r²SCAN can give a metal moments that are too large, or that the real one lacks, and can choose the wrong order."], "caution": "The crystal's structure or ground state is in some doubt; see the notes after the results.", "values": {"mean_charges_e": {"Ti": 1.05, "Ir": -4.93, "Al": 1.29}, "charges_of_unlike_sites_e": {"Al1": -0.74, "Al2": 1.55}, "mean_basin_volumes_Å3": {"Ti": 11.8, "Ir": 35.9, "Al": 9.7}}, "structure": {"cell": {"a": 6.13}, "sites": [["Ti", "3c", 0, 0.5, 0.5], ["Ir", "3d", 0.5, 0, 0], ["Al", "1b", 0.5, 0.5, 0.5], ["Al", "8g", 0.223, 0.223, 0.223]], "relaxed_in": "r²SCAN", "starting_structure": "a calculated one from the Alexandria database"}, "ground_state": {"method": "r²SCAN", "program": "our DFT code", "energy_above_hull_meV_per_atom": 82, "magnetic_order": "antiferromagnetic"}, "notes_on_the_results": {"notes": ["The remaining notes are on the crystal's structure and ground state.", "In its magnetic order, a distortion strains the crystal by up to 0.6% and shifts atoms by up to 0.06 Å, which is averaged out in the structure that is given."]}, "run_times": {"this_property": ["Our DFT code, r²SCAN single point with Bader charges (30 atoms, 6×6×6 k-mesh, spin-polarised): 82 s on 16 vCPUs (Intel Xeon)."]}}